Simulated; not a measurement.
{"material": "amorphous Nb₇₃Bi₂₇ oxide", "nominal_atomic_percent": {"Bi": 8.36, "Nb": 22.6, "O": 69.04}, "how_its_cells_were_made": "The learned potential PET-MAD-S 1.6 cooled 6 melts of about 98 atoms (starting temperature 3400 to 4100 K) at 75 to 90 K/ps, with its pressure corrected to DFT's, to 45% of their starting temperature, and then to 300 K in a few ps. VASP, in r²SCAN+rVV10 without spin, then relaxed each glass's atoms and volume at 0 K. Springs kept the hot anions from pairing. So fast a quench leaves more disorder than a real glass has, and the composition may really crystallise or unmix.", "cell": "Number 6 of 6. One cell's values scatter about the glass's.", "atoms_in_the_cell": {"Bi": 8, "Nb": 22, "O": 67}, "structure": {"method": "A learned potential's quench, last relaxed in r²SCAN+rVV10 by our DFT code.", "cubic_cell_side_angstrom": 11.576, "positions_angstrom": {"Bi": [[2.48, 1.32, 4.59], [7.5, 9.22, 9.56], [3.18, 5.9, 10.33], [0.07, 8.78, 10.98], [7.75, 6.91, 3.54], [6.26, 5.05, 8.35], [9.45, 4.85, 11.32], [8.88, 0.93, 3.58]], "Nb": [[5.36, 1.19, 3.02], [5.33, 8.17, 6.22], [10.94, 10.11, 8.17], [4.5, 1.42, 9.57], [5.69, 8.17, 0.31], [8.64, 9.89, 1.13], [8.55, 9.51, 6.27], [5.36, 3.73, 4.87], [3.61, 9.83, 9.3], [3.38, 9.59, 2.94], [10.82, 4.6, 3.31], [1.18, 3.0, 10.67], [0.11, 10.04, 2.97], [4.36, 6.16, 2.35], [2.39, 5.94, 5.11], [2.33, 3.63, 1.92], [2.82, 3.89, 7.48], [9.89, 6.63, 8.65], [1.49, 0.7, 7.77], [5.6, 3.41, 0.17], [2.33, 9.51, 6.05], [10.85, 7.28, 5.33]], "O": [[2.8, 5.24, 3.21], [3.49, 4.14, 5.45], [11.02, 8.55, 3.84], [10.67, 9.74, 1.38], [10.51, 6.51, 10.51], [2.91, 0.08, 8.99], [4.84, 8.61, 10.18], [4.29, 4.4, 1.41], [6.2, 7.85, 4.66], [6.06, 2.39, 10.11], [9.19, 9.27, 10.92], [11.31, 0.28, 7.31], [7.1, 4.14, 0.7], [6.04, 7.11, 1.95], [1.98, 4.15, 9.17], [3.79, 11.48, 3.32], [8.8, 7.85, 5.3], [1.36, 7.86, 5.77], [6.36, 4.08, 6.34], [3.82, 6.87, 5.81], [1.76, 9.77, 1.93], [7.01, 7.36, 10.86], [2.67, 11.54, 6.26], [1.6, 10.15, 4.39], [5.45, 5.3, 3.79], [4.54, 1.85, 4.89], [4.98, 4.85, 10.45], [1.73, 2.31, 6.75], [6.69, 9.49, 6.79], [1.38, 10.04, 7.68], [8.51, 7.81, 8.25], [8.7, 10.8, 5.07], [4.55, 9.45, 1.59], [11.35, 10.62, 9.91], [4.08, 2.37, 7.99], [5.99, 6.98, 7.47], [5.08, 11.15, 9.78], [11.03, 3.59, 10.68], [0.55, 6.04, 4.35], [6.44, 2.73, 3.65], [10.57, 9.04, 6.47], [6.65, 0.01, 3.29], [8.87, 5.12, 9.0], [9.02, 10.39, 8.02], [0.93, 3.59, 3.21], [8.37, 8.7, 2.5], [1.65, 5.21, 6.66], [11.19, 8.27, 8.9], [9.78, 5.84, 4.42], [10.74, 6.32, 6.99], [3.4, 2.38, 2.68], [1.01, 1.68, 9.37], [3.98, 9.37, 5.01], [3.4, 7.61, 3.19], [4.14, 5.09, 7.98], [3.83, 9.1, 7.52], [2.24, 9.16, 10.26], [2.05, 4.64, 0.14], [1.31, 2.34, 0.86], [4.0, 6.93, 0.56], [10.95, 0.07, 3.46], [6.83, 9.75, 0.39], [9.77, 3.16, 3.45], [8.77, 0.09, 1.61], [5.52, 1.76, 1.22], [3.46, 2.25, 10.81], [10.55, 5.29, 1.65]]}}, "density": {"method": "The volume that VASP's r²SCAN+rVV10 gave after the learned potential's quench.", "known_error": "It was 4% from the measured density (root mean square) in 45 oxide glasses and dense films.", "g_per_cm3": 5.13}, "thermal_conductivity": {"method": "Calculated by the harmonic theory of Allen and Feldman, in r²SCAN+rVV10 without spin, by our plane-wave PAW DFT code. That relaxed the cell's atoms again at its volume, to 0.003 eV/Å, and found its force constants by perturbation theory, at 500 eV and Γ. They were interpolated to 4×4×4 wavevectors, with the long-ranged forces of the Born charges. A mode's diffusivity sums its couplings to the others by the heat flux, and we gave that sum's delta function a Gaussian's standard deviation of 1.1 meV, which is four spacings of the lower half of the modes. The modes have Bose–Einstein statistics, and the structure is frozen at every temperature. Anharmonicity, the long free paths of sound waves, any electrons' heat and a film's interfaces are left out.", "known_error": "It usually reads low, and it failed its check on films. For about 55 bulk oxide glasses at room temperature, it gave a median 0.8 of the measured value, and 0.65 to 1.1 for eight in ten. About a quarter of those were measured as diffusivities, which we multiplied by our own heat capacities. For 19 oxide and nitride films the median was 0.8 too, but that range was 0.5 to 1.6, and it predicted the changes between one laboratory's films no better than assuming none. In–Zn and In–Ga–Zn oxides read 0.45 to 0.75, and no oxide of Hf or Zr could be checked. Other temperatures are nearly unchecked, and the cold values can be much lower still, as Si₃N₄'s was at 100 K.", "at_300_k_w_per_m_k": 0.59, "along_x_y_and_z_at_300_k_w_per_m_k": [0.528, 0.582, 0.66], "by_temperature_w_per_m_k": {"100 K": 0.296, "150 K": 0.405, "200 K": 0.485, "250 K": 0.545, "300 K": 0.59, "400 K": 0.648, "500 K": 0.681, "600 K": 0.702}}, "dielectric_response": {"method": "Perturbation theory in r²SCAN+rVV10 by our DFT code, on a shifted 2×2×2 mesh, with the ions' part from the harmonic modes at Γ. One soft mode can dominate that part in a cell.", "known_error": "These weren't themselves checked against measurements. In 356 oxide cells both constants were a median 2% above those of a method in VASP, whose static constant erred by about 25% against measured oxides. That one was 1.6 to 1.8 times too high for five of nine films with much La or Zr, and only 0.4 to 0.6 of the four highest measured constants, those of Nb₂O₅, SrTa₂O₆, LaLuO₃ and a bismuth borate.", "electronic_dielectric_constant": 4.38, "static_dielectric_constant": 22.8, "mean_born_charges_e": {"Bi": 4.47, "Nb": 5.95, "O": -2.49}}, "run_times": ["r²SCAN+rVV10 relaxation, perturbation theory with a field and Allen–Feldman sums in our DFT code (97 atoms): 679 s on 16 vCPUs (AMD EPYC)."]}